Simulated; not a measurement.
{"formula": "Y4Pt2Zn", "space_group": "R-3m", "property": "orbital make-up of the electronic states", "method": {"name": "r²SCAN, with Löwdin's projections of the states", "program": "our DFT code", "known_error": "In our tests on 61 crystals, our DFT code and VASP agreed within 0.05 eV on a centre and 1 point on a share nine times in ten, but another choice of orbitals often changes a share by 10 to 60% of itself, and typically moves a centre by 0.1 eV, or by 0.3 for an early metal's d and 0.7 for a metal's p."}, "notes": ["Our DFT code projects the states on free atoms' orbitals, made orthogonal by Löwdin's method, and our own script averages over energy, so counts and shares are approximate.", "A shell's centre is the mean energy of the middle 80% of its filled states, over all its element's atoms, and its marks are the means around their 10% and 90% points. Its count includes its share of the bonds, so a formally empty shell has one too.", "In our tests against measurement (in arXiv:1505.05245 and arXiv:2007.11150), r²SCAN put the d states of Zn and Cd 1.6 to 3.2 eV too high.", "Energies are from the Fermi level, and states are counted down to −12 eV, or −17 for Y 4d and Zn 3d. A shell may have gaps between its marks, so its centre is a mean and needn't be a level. Weight in a distant band can pull a mark far out, and the centre too.", "Densities of states are of both spins, and are converged to about 5%, except beside narrow peaks and in dips. Those at the Fermi level are averaged over about 0.1 eV, so beside a steep edge they take in its tail.", "The rest of the states lies in shells that aren't named, such as most elements' outer s, or in no orbital, as between the atoms. Most metals' empty p shells aren't projected on, so their neighbours' counts and shares take in part of that weight.", "The d shell of Y is wide enough to take in part of the neighbours' states, so its weight in the filled states and at the Fermi level can be too high.", "These states are calculated without spin–orbit coupling, which would split Pt 5d."], "structure": {"cell": {"a": 4.91, "c": 24.081}, "sites": [["Y", "6c", 0, 0, 0.1268], ["Y", "6c", 0, 0, 0.3778], ["Pt", "6c", 0, 0, 0.2492], ["Zn", "3a", 0, 0, 0]], "relaxed_in": "r²SCAN", "starting_structure": "a calculated one from the Alexandria database"}, "values": {"filled_shells": {"Y 4d": {"electrons_per_atom": 2.1, "centre_eV": -2.24, "lower_mark_eV": -4.6, "upper_mark_eV": -0.3}, "Pt 5d": {"electrons_per_atom": 9.0, "centre_eV": -3.7, "lower_mark_eV": -4.0, "upper_mark_eV": -3.1}, "Zn 3d": {"electrons_per_atom": 9.9, "centre_eV": -7.4, "lower_mark_eV": -7.4, "upper_mark_eV": -7.4}}, "states_at_the_fermi_level_per_eV_per_atom": 0.54, "mean_states_per_eV_per_atom_in_ranges_from_the_fermi_level": {"−1.5 to 0 eV": 0.57, "−0.3 to 0 eV": 0.51, "0 to 0.3 eV": 0.59, "0 to 1.5 eV": 0.93}, "shares_at_the_fermi_level_percent": {"Y 4d": 68, "Pt 5d": 6, "the rest": 26}, "states_at_the_fermi_level_per_eV_per_atom_of_its_element": {"Y 4d": 0.64, "Pt 5d": 0.11, "Zn 3d": 0.014}}, "ground_state": {"method": "r²SCAN", "program": "our DFT code", "energy_above_hull_meV_per_atom": 46, "magnetic_order": "none"}, "notes_on_the_results": {"notes": ["Within 1.5 eV of the Fermi level the density of states, per eV and atom and averaged over about 0.1 eV, is highest (1.35) at +1.25 eV. Within 1.5 eV of the Fermi level it is lowest (0.17) at the lower end of that range."]}, "run_times": {"this_property": ["Our DFT code, r²SCAN single point with density of states (7 atoms, 9×9×9 k-mesh, 16×16×16 k-mesh for the density of states): 24 s on 16 vCPUs (AMD EPYC)."]}}